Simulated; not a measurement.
{"formula": "Ba6BiSb2At3", "space_group": "C2/m", "property": "relaxed structure and formation energy", "method": {"name": "r²SCAN+rVV10", "program": "dft", "known_error": "On compounds with a large volume per atom in our tests, it missed measured formation enthalpies by 0.06 eV per atom and volumes by 1.7% on average."}, "notes": ["A learned potential took the relaxation's first steps, and DFT finished it. No distortion of lower symmetry was looked for, except any that an order of spins or orbitals brings, so the crystal may be unstable against one.", "The values with spin–orbit coupling rest on a further run, with no atom moved. All the others leave it out. In our tests on four compounds of Pb, formation energies lay 0.12 eV per atom below measured enthalpies on average without the coupling, and 0.03 below with it.", "The hull is built from a list of measured and predicted phases of these elements, in the same method. Most of those were relaxed by a learned potential and then loosely by DFT, which in a few left the potential's cell as it was.", "A label such as Ba1 counts that element's sites, in the structure's order.", "Our list of phases has no other structure of this formula, so none was compared.", "Nearly all the compounds of At from which the hull is built are copies of like elements' compounds, so a missing competing phase is likelier than usual.", "Spin–orbit coupling, left out unless a result names it, is strong in At. In our r²SCAN tests it raised four astatides' formation energies by 0.2 eV per At atom, lowered KAtF₄'s by as much, and narrowed the astatides' gaps by up to 0.9 eV.", "Astatine has no stable isotope, so this crystal is radioactive.", "Its two gaps alone don't show whether spin–orbit coupling has inverted the bands.", "Without spin–orbit coupling, the gap in r²SCAN+rVV10 of a compound of Pb, Bi or Po can be far wider than the real one, as it is in PbTe and Bi₂Te₃.", "With spin–orbit coupling a gap in r²SCAN+rVV10 is usually too narrow, unless the bands are inverted, so it needn't be nearer the real one than the gap without."], "values": {"formation_energy_eV_per_atom": -1.547, "energy_above_hull_meV_per_atom": 0, "band_gap_eV": 1.14, "gap_is_direct": false, "least_direct_gap_eV": 1.15, "density_g_per_cm3": 5.63, "volume_Å3_per_atom": 46.89, "magnetic_order": "none", "formation_energy_with_spin_orbit_eV_per_atom": -1.49, "band_gap_with_spin_orbit_eV": 0.79, "least_direct_gap_with_spin_orbit_eV": 0.84, "dimensions_of_bonding": 3, "is_polar": false, "nearest_neighbours_Å": {"Ba–Sb": 3.43, "Ba–Bi": 3.46, "Ba–At": 3.77}, "neighbours": {"Ba1": "2 Sb at 3.43 Å, 1 Bi at 3.47 Å and 3 At (1 at 3.77 and 2 at 3.80 Å)", "Ba2": "3 Sb at 3.43 Å and 3 At at 3.79 Å", "Ba3": "1 Sb at 3.43 Å, 2 Bi at 3.46 Å and 3 At (2 at 3.77 and 1 at 3.79 Å)", "Bi": "6 Ba (4 at 3.46 and 2 at 3.47 Å) [octahedron, angles 84 to 96°]", "Sb": "6 Ba at 3.43 Å [octahedron, angles 84 to 96°]", "At1 and At2": "6 Ba at 3.77 to 3.80 Å [AtBa₆ octahedron, angles 84 to 96°]"}, "lowest_mixture_of_other_formulas": [{"formula": "Ba2SbAt", "space_group": "R-3m", "share_of_atoms": 0.5, "formation_energy_eV_per_atom": -1.576, "structure_is_by_analogy": true}, {"formula": "Ba6Bi2SbAt3", "space_group": "C2/m", "share_of_atoms": 0.5, "formation_energy_eV_per_atom": -1.518, "structure_is_by_analogy": true}], "energy_above_that_mixture_meV_per_atom": 0}, "structure": {"cell": {"a": 22.251, "b": 5.093, "c": 10.214, "beta": 103.51}, "sites": [["Ba", "4i", 0.1598, 0, 0.1053], ["Ba", "4i", 0.1749, 0, 0.5631], ["Ba", "4i", 0.4914, 0, 0.7672], ["Bi", "2a", 0, 0, 0], ["Sb", "4i", 0.3331, 0, 0.6659], ["At", "2c", 0, 0, 0.5], ["At", "4i", 0.3336, 0, 0.1667]], "relaxed_in": "r²SCAN+rVV10", "before_relaxation": {"source": "a guess, made by putting other elements into another crystal's structure, with its cell estimated from like compounds, by learned potentials and a fit to DFT's volumes", "space_group": "C2/m", "cell": {"a": 22.354, "b": 5.145, "c": 10.267, "beta": 103.02}, "sites": [["Ba", "4i", 0.1587, 0, 0.1078], ["Ba", "4i", 0.1759, 0, 0.5597], ["Ba", "4i", 0.4905, 0, 0.7699], ["Bi", "2a", 0, 0, 0], ["Sb", "4i", 0.3331, 0, 0.6665], ["At", "2c", 0, 0, 0.5], ["At", "4i", 0.3338, 0, 0.1682]]}}, "notes_on_the_results": {"notes": ["The formation energy is relative to bcc Ba, rhombohedral Bi, rhombohedral Sb and solid At₂ (a calculated form, as the solid has never been made).", "The relaxed crystal is itself among the listed phases, one built by analogy with a form of Ba₆BiSb₂I₃.", "No moments survive from a start with parallel spins.", "The band gap is indirect, from Γ to the zone-boundary point k = (0.5, 0.5, 0). The least direct gap lies at the zone-boundary point k = (1, 0, 0). Here k is in the reciprocal axes of the conventional cell."]}, "run_times": {"relaxation_and_ground_state": ["The learned potential PET-MAD, first guess at the structure, which DFT may not use (12 atoms): 17 s on 4 vCPUs (AMD EPYC).", "r²SCAN+rVV10 single point (12 atoms, 25 k-points, spin-polarised): 44 s on 16 vCPUs (Intel Xeon).", "r²SCAN+rVV10 single point (12 atoms, 15 k-points): 56 s on 4 vCPUs (Intel Xeon).", "r²SCAN+rVV10 relaxation, 2 runs (12 atoms): 56 s (80 k-points, 2 steps) and 2.9 min (25 k-points, 14 steps) on 16 vCPUs (Intel Xeon).", "r²SCAN+rVV10 single point with band energies, 2 runs (12 atoms, 25 k-points): 28 s (bands at 34 k-points) and 48 s (bands at 49 k-points) on 16 vCPUs (Intel Xeon).", "r²SCAN+rVV10+SOC single point with band energies, 2 runs (12 atoms, 15 k-points): 2.0 min (bands at 11 k-points) and 34 min (with a search for the band edges over many further k-points) on 16 vCPUs (Intel Xeon).", "Together these used 11 vCPU-hours."]}}